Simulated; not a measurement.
{"material": "amorphous Si₁₂Ge₈Te₈₀", "nominal_atomic_percent": {"Ge": 8.0, "Si": 12.0, "Te": 80.0}, "how_its_cells_were_made": "A learned potential (a NEP) cooled 6 melts of about 100 atoms (starting temperature 1200 K) at 0.7 K/ps, under 0.3 GPa, and another, PET-MAD, annealed them. VASP, in r²SCAN+rVV10 without spin, then relaxed each glass's atoms and volume at 0 K. The melts were cooled under a load, which was chosen to bring six trial glasses near their measured densities. So fast a quench leaves more disorder than a real glass has, and the composition may really crystallise or unmix.", "cell": "Number 1 of 6. One cell's values scatter about the glass's.", "atoms_in_the_cell": {"Ge": 8, "Si": 12, "Te": 80}, "structure": {"method": "A learned potential's quench, last relaxed in r²SCAN+rVV10 by our DFT code.", "cubic_cell_side_angstrom": 15.26, "positions_angstrom": {"Ge": [[2.76, 15.15, 13.07], [0.33, 13.91, 10.08], [0.09, 12.6, 13.05], [8.84, 10.45, 1.61], [10.64, 6.82, 1.05], [3.45, 9.43, 3.5], [6.47, 2.63, 8.05], [8.59, 1.11, 14.21]], "Si": [[5.21, 2.32, 13.46], [12.29, 7.15, 4.6], [8.35, 13.65, 4.81], [4.33, 5.99, 12.42], [12.93, 4.86, 14.07], [2.1, 6.49, 9.48], [2.5, 4.75, 6.64], [7.95, 11.01, 7.81], [11.23, 9.74, 9.42], [9.51, 14.13, 1.73], [5.12, 10.0, 0.25], [3.34, 8.46, 15.18]], "Te": [[9.31, 15.19, 6.56], [3.13, 1.19, 2.48], [7.59, 8.48, 7.67], [13.48, 12.82, 11.21], [7.21, 14.56, 2.73], [15.17, 15.12, 13.98], [4.09, 2.51, 9.23], [13.45, 3.88, 11.82], [9.65, 12.45, 15.12], [1.05, 2.92, 3.39], [7.97, 4.74, 8.73], [0.12, 10.76, 14.88], [5.54, 0.24, 12.01], [14.64, 7.96, 4.95], [14.1, 1.94, 8.75], [4.88, 7.43, 4.46], [2.8, 2.25, 6.78], [13.87, 8.15, 11.43], [0.64, 13.41, 7.55], [0.63, 1.16, 10.76], [7.5, 13.99, 13.56], [10.42, 5.17, 14.29], [8.36, 7.7, 4.49], [7.82, 7.64, 11.59], [11.98, 0.15, 9.23], [13.31, 13.69, 6.58], [13.73, 10.56, 5.38], [11.09, 9.31, 0.53], [2.05, 9.0, 9.48], [4.15, 12.91, 8.15], [7.53, 0.28, 8.64], [11.37, 0.3, 11.9], [9.08, 3.63, 2.75], [9.41, 2.33, 11.98], [12.11, 5.9, 10.51], [2.47, 10.91, 5.4], [4.41, 6.16, 14.93], [12.39, 5.69, 2.58], [5.08, 8.07, 11.16], [10.68, 13.22, 3.8], [12.09, 1.7, 4.09], [13.44, 3.6, 5.64], [13.65, 9.36, 8.87], [5.11, 14.8, 6.35], [8.28, 10.37, 11.73], [0.14, 14.6, 1.43], [2.82, 2.43, 14.17], [4.85, 11.79, 13.67], [8.71, 3.85, 5.42], [0.51, 4.84, 1.23], [14.26, 6.9, 14.57], [11.66, 5.53, 6.49], [5.98, 4.14, 11.83], [3.43, 8.55, 7.01], [14.25, 0.11, 4.55], [1.74, 8.32, 1.85], [3.46, 13.59, 15.19], [6.03, 2.91, 5.51], [6.69, 2.4, 0.23], [4.27, 5.91, 8.12], [13.9, 3.02, 0.29], [1.98, 5.37, 11.71], [10.16, 7.69, 8.35], [10.76, 9.15, 4.52], [10.58, 0.9, 0.71], [7.23, 11.49, 5.45], [4.89, 11.26, 2.39], [7.35, 8.97, 15.17], [10.31, 11.8, 8.26], [10.4, 3.58, 9.27], [2.13, 12.5, 11.35], [8.17, 6.31, 1.99], [11.11, 9.6, 11.95], [1.93, 9.22, 13.23], [0.41, 5.45, 7.93], [6.38, 11.8, 9.65], [0.13, 11.69, 3.5], [2.85, 5.34, 4.19], [13.45, 12.6, 1.43], [3.18, 14.31, 4.22]]}}, "density": {"method": "The volume that VASP's r²SCAN+rVV10 gave after the learned potential's quench.", "known_error": "It was about 4% under the measured density in 32 chalcogenide glasses and films.", "g_per_cm3": 5.2}, "thermal_conductivity": {"method": "Calculated by the harmonic theory of Allen and Feldman, in r²SCAN+rVV10 without spin, by our plane-wave PAW DFT code. That relaxed the cell's atoms again at its volume, to 0.003 eV/Å, and found its force constants by perturbation theory, at 300 eV and Γ. They were interpolated to 4×4×4 wavevectors. The long-ranged forces of the Born charges are left out in this cell, where the filled and empty levels at that k-point, which may be a defect's, lie within 0.5 eV, and the levels there are smeared by 0.05 eV. A mode's diffusivity sums its couplings to the others by the heat flux, and we gave that sum's delta function a Gaussian's standard deviation of 0.27 meV, which is four spacings of the lower half of the modes. The modes have Bose–Einstein statistics, and the structure is frozen at every temperature. Anharmonicity, the long free paths of sound waves, any electrons' heat and a film's interfaces are left out.", "known_error": "It usually reads low, and it failed its check on changes. For about 35 chalcogenide glasses and films at room temperature, it gave a median of about 0.75 of the measured value, and 0.6 to 1.15 for eight in ten. Most bulk selenides read about 0.7, as did Ge₂Sb₂Te₅, the best-measured film, while one laboratory's films and two Te-rich glasses mostly read high. It followed the changes among bulk Ge–Ga–Se glasses, but among like tellurides it did worse than assuming none. Other temperatures are unchecked, and many such glasses soften or crystallise below 600 K.", "at_300_k_w_per_m_k": 0.123, "along_x_y_and_z_at_300_k_w_per_m_k": [0.103, 0.126, 0.14], "by_temperature_w_per_m_k": {"100 K": 0.118, "150 K": 0.121, "200 K": 0.122, "250 K": 0.123, "300 K": 0.123, "400 K": 0.124, "500 K": 0.124, "600 K": 0.124}, "notes_on_the_results": {"cautions": ["It had an imaginary mode of 2.6 cm⁻¹ at Γ, and was pushed along that and relaxed again."]}}, "run_times": ["r²SCAN+rVV10 relaxation, perturbation theory and Allen–Feldman sums in our DFT code (100 atoms): 5,966 s on 16 vCPUs (AMD EPYC)."]}